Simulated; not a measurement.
{"material": "amorphous SiO₂/largely crystalline HfO₂ with an oxide layer of 50% Lu and 50% Pa", "family": "dipole layers between amorphous silica and largely crystalline hafnia", "design": {"dopant": "Lu", "codopant": "Pa", "share": 50}, "added_cations_1e14_per_cm2": {"Lu": 3.63, "Pa": 3.63}, "method": "Learned potentials made this structure. NEP89 quenched the two films, and PET-MAD relaxed them, and then, with every mass set to 25 u, melted the middle of the stack at 5000 K, held it at 3200 K for 4.5 ps, cooled it to 1400 K in 9 ps and then to 100 K, and relaxed it. r²SCAN at 500 eV (PAW, Γ point, dipole correction) then relaxed it for up to 12 steps, towards 0.12 eV/Å. Atoms tagged 0 stayed where the potentials put them, and those tagged 2 moved as one body. The undoped stacks' and crystalline oxides' values were calculated beforehand in the DFT code, with the same PAW files. A threshold shift is the vacuum step of a blank, which is the same stack with a layer of HfO₂, less this stack's.", "check_against_measurements": "This method missed its check: for six elements, differences between mean shifts were 0.32 V off, where 0.25 was allowed and predicting no change gives 0.44. That supports a large change's direction, and not its size. The other quantities are unchecked. No measured shift was compared for Lu. No measured shift was compared for Pa.", "limits": "There is no silicon channel, gate metal or fixed charge, and the layer was put at the interface by hand. The potentials have no explicit long-range electrostatics. PET-MAD's energies favour large dipoles more than r²SCAN's do, so it probably exaggerates differences between layers. The slab's free faces can set its gap. The melt's height is fixed by an assumed volume for each oxide, which the added thickness mostly repeats.", "note": "This is one small glass. Its step scatters from glass to glass by 0.6 to 1.2 V, depending on the layer, so only the mean of many is a prediction. A state's shares are as the DFT code divides it among the atoms, and another division would give other shares.", "zero_of_the_shifts": "The blank only adds HfO₂ to HfO₂, which should shift nothing, yet its vacuum step lies 0.26 ± 0.05 V from that of the stack with no layer, for an unknown cause. So the zero of these shifts is unsure by about that much, and those from the blank were mostly more negative than the measured ones.", "threshold_shift_of_all_cells_V": {"mean": 0.011, "standard_error": 0.061, "cells": 128, "mean_from_the_stack_with_no_layer": 0.276}, "r2SCAN": {"vacuum_step_hafnia_less_silica_eV": -0.955, "slab_gap_eV": 2.615, "highest_filled_state_shares": {"O": 0.93, "Si": 0.0, "Hf": 0.03, "Pa": 0.0, "Lu": 0.04}, "lowest_empty_state_shares": {"O": 0.1, "Si": 0.0, "Hf": 0.0, "Pa": 0.88, "Lu": 0.01}, "threshold_shift_V": 0.004, "largest_force_left_eV_per_angstrom": 0.082, "dopants": {"Lu": {"effective_coordination_number": 5.04, "oxygen_bond_angstrom": 2.187, "share_of_its_oxygens_on_Si": 0.39, "share_of_its_oxygens_on_Hf": 0.39}, "Pa": {"effective_coordination_number": 5.18, "oxygen_bond_angstrom": 2.176, "share_of_its_oxygens_on_Si": 0.5, "share_of_its_oxygens_on_Hf": 0.38}}, "Si_O_Si_bridges": 39, "oxygens_on_one_Si": 18, "O_O_bonds": 0}, "structure_from_the_learned_potentials": {"cell_angstrom": [10.5, 10.5, 29.0], "elements": "O O O O Si O O Si O O O Si O O Si O O Si O O O O O O O O O O Si O Si O Si O O Si O Si O O O O Si O Si O O Si O O Si Si Si O O Si O O O O O Si Si O Si Si O Si Si Si O O O O O O O O O O Hf Hf Hf Hf Hf O Hf O O Hf Hf O O O O O O O O Hf O O O Hf Hf O Hf O O Hf Hf O Hf O O Hf O O O O O O Hf O O Hf Hf Hf O O Hf Hf Hf O Hf O O O O O O O O O O O Pa Pa O Pa Pa O O O O O O O Lu O O Lu O Lu Lu O O O", "tags": "010000101011000010001100101101100111011101101010101010001111111000110110212121212221211122121222221122121221111222212111122112112111222211111221111111111111111111111111", "positions_angstrom": [[1.927, 1.31, 7.481], [7.149, 8.096, 14.864], [3.949, 4.829, 5.71], [0.362, 1.265, 5.36], [1.901, 1.433, 5.848], [4.692, 8.739, 5.226], [9.417, 9.677, 16.79], [2.369, 4.428, 5.84], [0.558, 3.869, 11.866], [0.579, 6.617, 7.284], [0.387, 0.14, 11.863], [4.284, 1.048, 16.159], [9.398, 4.539, 7.061], [5.057, 4.369, 7.911], [8.849, 8.543, 5.906], [2.846, 0.21, 5.334], [0.245, 1.349, 17.45], [0.757, 1.27, 8.598], [10.086, 7.746, 5.184], [2.122, 8.178, 5.705], [2.728, 9.424, 11.491], [0.496, 8.073, 12.506], [7.41, 8.107, 5.273], [7.438, 3.297, 8.286], [8.615, 9.39, 12.676], [5.612, 6.641, 6.52], [4.894, 7.822, 9.252], [4.82, 2.49, 9.537], [5.364, 5.053, 6.48], [1.774, 5.464, 16.188], [5.645, 4.689, 11.595], [6.166, 9.104, 7.344], [8.04, 3.655, 6.809], [2.525, 3.865, 10.02], [0.218, 5.03, 9.416], [8.503, 8.492, 9.114], [9.86, 1.13, 7.793], [1.755, 6.942, 16.871], [6.47, 4.31, 10.273], [0.42, 2.451, 9.633], [2.357, 2.89, 5.286], [9.698, 8.591, 10.253], [8.763, 4.289, 17.625], [6.804, 4.389, 5.999], [0.92, 3.843, 10.298], [1.598, 4.3, 7.296], [6.29, 8.723, 11.28], [5.981, 8.136, 6.036], [2.767, 1.538, 11.172], [1.528, 5.65, 5.085], [3.621, 2.828, 10.612], [9.491, 1.085, 6.206], [5.962, 3.54, 8.964], [8.904, 10.156, 5.754], [3.611, 9.394, 7.532], [0.962, 7.053, 5.767], [4.741, 8.697, 13.463], [7.463, 7.262, 9.532], [7.739, 9.93, 9.478], [1.302, 0.035, 9.49], [5.455, 6.308, 11.355], [6.504, 10.198, 10.531], [6.035, 7.412, 10.325], [8.875, 8.168, 7.48], [4.966, 9.235, 8.423], [0.256, 5.11, 7.799], [4.359, 3.709, 11.776], [9.965, 9.134, 11.823], [3.306, 9.262, 5.932], [1.858, 0.154, 11.003], [5.238, 10.395, 9.508], [8.444, 2.309, 5.986], [2.676, 6.556, 23.853], [3.088, 7.798, 16.621], [2.672, 1.307, 23.856], [7.147, 8.63, 17.558], [6.174, 8.996, 23.911], [7.424, 0.864, 14.986], [4.421, 1.346, 21.901], [0.564, 7.892, 16.239], [9.675, 5.185, 22.381], [4.424, 2.6, 23.485], [0.926, 7.848, 23.483], [0.772, 0.973, 19.458], [7.923, 7.849, 23.483], [8.339, 5.876, 17.632], [0.853, 8.147, 19.718], [9.71, 10.28, 20.239], [7.924, 1.349, 21.9], [0.925, 2.598, 23.484], [4.55, 7.698, 20.042], [2.675, 8.997, 23.915], [8.639, 3.019, 13.728], [0.926, 4.07, 22.095], [0.92, 1.348, 21.899], [2.675, 3.748, 23.913], [9.673, 6.553, 23.853], [7.922, 6.598, 21.898], [7.89, 3.941, 18.964], [2.712, 8.434, 13.229], [6.173, 6.555, 23.853], [9.675, 3.744, 23.906], [6.652, 7.925, 20.055], [2.677, 10.435, 22.386], [0.995, 10.015, 16.25], [6.174, 1.306, 23.856], [6.174, 5.185, 22.382], [6.112, 5.314, 20.311], [9.667, 5.361, 20.321], [7.845, 9.396, 19.24], [4.535, 0.801, 19.579], [7.924, 9.322, 22.095], [6.174, 10.435, 22.386], [9.675, 8.993, 23.906], [6.175, 3.747, 23.91], [7.651, 2.168, 19.911], [4.422, 6.596, 21.896], [2.626, 1.11, 16.195], [2.243, 6.461, 13.468], [4.579, 6.416, 18.572], [9.058, 5.979, 12.335], [4.424, 4.07, 22.096], [4.424, 7.847, 23.483], [5.59, 2.698, 19.74], [4.686, 1.269, 17.702], [7.925, 2.6, 23.484], [8.924, 1.049, 16.489], [0.7, 4.125, 19.725], [4.424, 9.32, 22.096], [2.658, 8.085, 20.43], [4.432, 4.476, 19.276], [7.885, 6.213, 19.718], [9.676, 10.435, 22.384], [0.928, 9.321, 22.097], [2.675, 5.184, 22.383], [7.924, 4.071, 22.094], [6.406, 0.201, 20.285], [10.331, 0.779, 15.001], [1.856, 2.689, 18.917], [9.196, 7.844, 19.352], [1.957, 9.56, 14.541], [9.675, 1.303, 23.856], [0.923, 6.596, 21.899], [9.91, 2.549, 20.023], [4.612, 9.331, 18.844], [1.172, 9.62, 18.425], [6.536, 9.739, 13.672], [0.289, 5.866, 13.269], [8.382, 3.143, 16.531], [6.822, 3.1, 14.713], [1.892, 3.348, 16.578], [7.955, 0.954, 18.382], [9.356, 6.233, 14.874], [6.486, 4.546, 12.92], [4.844, 2.276, 15.237], [10.392, 4.214, 17.82], [1.037, 3.375, 14.683], [6.716, 4.985, 15.391], [8.852, 7.66, 16.473], [3.697, 3.926, 17.507], [2.654, 0.434, 20.249], [10.458, 2.094, 13.36], [1.275, 6.695, 18.445], [7.526, 6.227, 13.824], [5.049, 8.428, 16.954], [6.499, 0.641, 11.828], [4.951, 10.146, 15.669], [2.687, 4.831, 20.254]]}, "structure_after_r2SCAN": {"cell_angstrom": [10.5, 10.5, 29.0], "elements": "O O O O Si O O Si O O O Si O O Si O O Si O O O O O O O O O O Si O Si O Si O O Si O Si O O O O Si O Si O O Si O O Si Si Si O O Si O O O O O Si Si O Si Si O Si Si Si O O O O O O O O O O Hf Hf Hf Hf Hf O Hf O O Hf Hf O O O O O O O O Hf O O O Hf Hf O Hf O O Hf Hf O Hf O O Hf O O O O O O Hf O O Hf Hf Hf O O Hf Hf Hf O Hf O O O O O O O O O O O Pa Pa O Pa Pa O O O O O O O Lu O O Lu O Lu Lu O O O", "tags": "010000101011000010001100101101100111011101101010101010001111111000110110212121212221211122121222221122121221111222212111122112112111222211111221111111111111111111111111", "positions_angstrom": [[1.927, 1.31, 7.481], [7.362, 8.099, 14.765], [3.949, 4.829, 5.71], [0.362, 1.265, 5.36], [1.901, 1.433, 5.848], [4.692, 8.739, 5.226], [9.909, 9.783, 16.752], [2.369, 4.428, 5.84], [0.852, 3.9, 11.815], [0.579, 6.617, 7.284], [0.564, 0.048, 11.806], [4.749, 1.065, 15.897], [9.398, 4.539, 7.061], [5.057, 4.369, 7.911], [8.849, 8.543, 5.906], [2.846, 0.21, 5.334], [0.795, 1.478, 17.15], [0.757, 1.27, 8.598], [10.086, 7.746, 5.184], [2.122, 8.178, 5.705], [2.96, 9.413, 11.29], [0.746, 8.025, 12.452], [7.41, 8.107, 5.273], [7.438, 3.297, 8.286], [8.812, 9.239, 12.632], [5.612, 6.641, 6.52], [4.934, 7.831, 9.272], [4.921, 2.475, 9.573], [5.364, 5.053, 6.48], [2.055, 5.527, 15.775], [5.708, 4.751, 11.589], [6.166, 9.104, 7.344], [8.04, 3.655, 6.809], [2.632, 3.823, 9.879], [0.268, 5.02, 9.406], [8.584, 8.481, 9.109], [9.86, 1.13, 7.793], [2.216, 6.976, 16.518], [6.464, 4.432, 10.212], [0.456, 2.445, 9.653], [2.357, 2.89, 5.286], [9.82, 8.546, 10.205], [9.321, 4.374, 17.363], [6.804, 4.389, 5.999], [1.042, 3.846, 10.228], [1.598, 4.3, 7.296], [6.423, 8.782, 11.214], [5.981, 8.136, 6.036], [2.827, 1.556, 11.171], [1.528, 5.65, 5.085], [3.701, 2.847, 10.601], [9.491, 1.085, 6.206], [5.984, 3.566, 8.961], [8.904, 10.156, 5.754], [3.611, 9.394, 7.532], [0.962, 7.053, 5.767], [5.054, 8.717, 13.337], [7.532, 7.262, 9.534], [7.863, 9.943, 9.415], [1.359, 0.03, 9.444], [5.556, 6.385, 11.416], [6.626, 10.24, 10.45], [6.109, 7.452, 10.324], [8.875, 8.168, 7.48], [4.966, 9.235, 8.423], [0.256, 5.11, 7.799], [4.403, 3.786, 11.752], [10.171, 9.031, 11.773], [3.306, 9.262, 5.932], [2.006, 0.119, 10.918], [5.322, 10.412, 9.469], [8.444, 2.309, 5.986], [3.284, 6.639, 23.56], [3.6, 7.715, 16.199], [3.28, 1.39, 23.563], [7.656, 8.669, 17.365], [6.782, 9.079, 23.618], [7.824, 0.896, 14.882], [5.029, 1.429, 21.608], [1.037, 7.993, 15.962], [10.282, 5.268, 22.088], [5.032, 2.683, 23.193], [1.533, 7.931, 23.19], [1.359, 1.067, 19.166], [8.531, 7.932, 23.19], [8.907, 5.958, 17.375], [1.463, 8.215, 19.415], [10.333, 10.357, 19.954], [8.531, 1.432, 21.608], [1.532, 2.681, 23.191], [5.167, 7.789, 19.756], [3.282, 9.08, 23.622], [8.992, 2.962, 13.461], [1.533, 4.153, 21.802], [1.528, 1.431, 21.606], [3.282, 3.831, 23.62], [10.28, 6.636, 23.56], [8.529, 6.682, 21.606], [8.468, 4.028, 18.705], [3.078, 8.428, 13.032], [6.78, 6.638, 23.56], [10.282, 3.827, 23.614], [7.249, 8.055, 19.839], [3.284, 10.518, 22.094], [1.488, 10.114, 16.014], [6.782, 1.39, 23.563], [6.782, 5.268, 22.089], [6.677, 5.426, 20.004], [10.263, 5.463, 20.032], [8.455, 9.508, 18.968], [5.116, 0.853, 19.258], [8.531, 9.405, 21.802], [6.782, 10.518, 22.093], [10.282, 9.076, 23.614], [6.782, 3.83, 23.617], [8.191, 2.29, 19.67], [5.03, 6.68, 21.603], [3.108, 1.147, 15.942], [2.635, 6.456, 13.168], [5.206, 6.539, 18.233], [9.474, 5.922, 12.261], [5.032, 4.153, 21.803], [5.031, 7.93, 23.19], [6.131, 2.803, 19.409], [5.214, 1.415, 17.394], [8.532, 2.683, 23.191], [9.397, 1.116, 16.267], [1.276, 4.213, 19.485], [5.032, 9.403, 21.804], [3.258, 8.158, 20.134], [5.002, 4.57, 18.917], [8.467, 6.337, 19.458], [10.283, 10.518, 22.091], [1.536, 9.404, 21.804], [3.282, 5.268, 22.09], [8.531, 4.154, 21.801], [6.983, 0.302, 19.997], [10.734, 0.739, 14.764], [2.417, 2.794, 18.613], [9.784, 7.932, 19.051], [2.408, 9.652, 14.29], [10.282, 1.386, 23.563], [1.531, 6.679, 21.606], [10.505, 2.64, 19.772], [5.178, 9.4, 18.522], [1.772, 9.71, 18.133], [6.801, 9.801, 13.605], [0.684, 5.827, 13.276], [8.926, 3.231, 16.263], [7.256, 3.151, 14.54], [2.318, 3.397, 16.337], [8.516, 1.083, 18.164], [9.685, 6.31, 14.723], [6.686, 4.549, 12.819], [5.304, 2.182, 14.838], [10.949, 4.278, 17.565], [1.39, 3.351, 14.494], [7.195, 5.024, 15.222], [9.312, 7.779, 16.262], [4.139, 4.096, 17.158], [3.246, 0.532, 19.948], [10.837, 2.08, 13.135], [1.847, 6.763, 18.124], [7.877, 6.295, 13.62], [5.593, 8.285, 16.65], [6.717, 0.68, 11.746], [5.402, 10.132, 15.492], [3.306, 4.915, 19.949]]}, "run_times": ["melt and quench of 2 cells with the learned potential PET-MAD, 64 runs (168 atoms): 2,762 to 5,632 s each on 4 vCPUs (AMD EPYC, Intel Xeon).", "r²SCAN relaxation, 128 runs (168 atoms): 359 to 2,607 s each on 16 vCPUs (AMD EPYC, Intel Xeon).", "HSE06 single point, 4 runs (168 atoms): 468 to 1,078 s each on 16 vCPUs (AMD EPYC, Intel Xeon)."]}